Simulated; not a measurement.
{"material": "amorphous Ge₄₂Te₅₈", "family": "infrared chalcogenide glasses", "design": {"base": "Te", "second": "Ge", "second_percent": 42, "third": null, "third_percent": 0, "fourth": null, "fourth_percent": 0}, "nominal_atomic_percent": {"Ge": 42.0, "Te": 58.0}, "method": "One cell of this glass, which learned potentials quenched from the melt and DFT then relaxed. One cell's values scatter about the glass's. The melts were cooled under a load, which was chosen to bring six trial glasses near their measured densities. So fast a quench leaves more disorder than a real glass has, and the composition may really crystallise or unmix. VASP then calculated the cells in r²SCAN+rVV10 at one k-point, without spin. A learned potential proposes how the ions follow a strain or a field, and directions in which it slides are pinned. That can leave one cell's modulus a fifth too high. The moduli are Voigt's averages, an upper bound. Neighbours are counted within 0.4 Å of the sum of their covalent radii but not across four-membered rings, and their means are over the atoms. The mean bond length averages each kind of bond's median. The formation energy is from the elements' crystals and molecules, with no correction. The electrons' responses are plain r²SCAN's. The spectrum is of independent electrons on a finer mesh, with the empty bands raised by HSE06's shift. Tauc's line is fitted where α is 100,000 to 400,000 per cm. The index is at 1550 nm, from that spectrum alone. The index leaves out the defects' absorption, below the Tauc gap or under 0.25 eV in r²SCAN. A nearly gapless cell's index can be a fifth from the others'.", "check_against_measurements": {"summary": "Against measurements on chalcogenide films and glasses, this method's mean error, and its root-mean-square error in a change, were: density 3% low and 4% (32 cases, and 1 with no value); Young's modulus 14% low and 20% (32 cases); index 7% high and 11% (18 cases); dielectric constant κ 4% high and 24% (8 cases, and 2 with no value); Tauc gap 22% low and 29% (27 cases). Over amorphous materials of all sorts, they were 1% high and 2% for 50 bond lengths, and 1% high and 13% for 53 coordination numbers. Between like materials the Tauc gap did no better than predicting no change. There were too few cases to judge dielectric constant κ. No formation energy or thermal conductivity was compared.", "properties": {"density": {"bar": "met", "least_change_taken_as_resolved": "10%"}, "Young's modulus": {"bar": "missed, with an error in a change of 20%, against a bar of 13% and 44% for predicting no change", "least_change_taken_as_resolved": "22%"}, "refractive index": {"bar": "missed, with an error in a change of 11%, against a bar of 3.5% and 22% for predicting no change", "least_change_taken_as_resolved": "13%"}, "mean bond length": {"bar": "missed, with an error in a change of 2.7% among films, against a bar of 2% and 22% for predicting no change", "least_change_taken_as_resolved": "4%"}, "mean coordination number": {"bar": "missed, with an error in a change of 13% (15% among films), against a bar of 10% and 69% for predicting no change", "least_change_taken_as_resolved": "17%"}}, "failed": {"Tauc gap, between like materials": "an error in a change of 29%, against a bar of 9% and 24% for predicting no change"}}, "atoms_in_the_cell": {"Ge": 42, "Te": 58}, "density_g_per_cm3": 5.553, "youngs_modulus_gpa": 28.357, "mean_coordination": 2.82, "mean_bond_length_angstrom": 2.742, "formation_energy_ev_per_atom": 0.068, "bulk_modulus_gpa": 21.528, "shear_modulus_gpa": 11.073, "failures": [], "structure_from_the_learned_potential": {"cubic_cell_side_angstrom": 14.642, "positions_angstrom": {"Ge": [[6.683, 6.839, 5.699], [1.651, 7.045, 13.318], [11.398, 1.333, 5.652], [10.32, 4.268, 14.527], [2.431, 3.358, 4.81], [13.119, 9.072, 5.843], [9.71, 12.741, 14.075], [0.569, 6.888, 3.062], [14.411, 12.381, 6.561], [11.41, 14.559, 11.894], [8.954, 3.16, 7.69], [12.381, 4.417, 12.756], [13.975, 1.273, 4.557], [2.239, 11.052, 14.287], [6.037, 4.733, 13.734], [8.937, 9.697, 4.974], [3.342, 7.173, 0.768], [6.087, 5.251, 9.759], [0.025, 11.581, 3.233], [0.841, 13.466, 1.807], [6.109, 13.583, 13.291], [8.939, 1.409, 14.146], [0.94, 3.96, 11.396], [6.106, 11.257, 11.075], [4.468, 1.705, 7.384], [1.326, 9.046, 8.354], [12.939, 9.911, 1.629], [7.051, 7.381, 1.734], [4.371, 12.298, 0.116], [1.095, 5.764, 7.099], [4.379, 2.165, 11.573], [9.665, 10.69, 11.187], [9.656, 4.065, 3.764], [8.298, 8.875, 8.541], [8.26, 7.428, 12.396], [7.93, 0.817, 5.15], [13.151, 1.442, 10.679], [2.85, 1.71, 0.945], [4.2, 9.848, 3.433], [0.557, 14.243, 7.997], [2.334, 1.155, 8.819], [12.812, 11.759, 8.474]], "Te": [[0.553, 3.13, 8.975], [4.645, 7.137, 3.17], [5.397, 13.667, 7.46], [3.647, 4.665, 6.66], [0.084, 4.526, 4.559], [1.586, 8.232, 5.884], [12.69, 0.352, 8.177], [9.354, 0.207, 7.212], [8.192, 11.789, 9.345], [11.794, 4.068, 2.073], [9.214, 11.874, 3.593], [14.255, 6.207, 11.389], [14.333, 2.576, 13.208], [14.38, 6.274, 0.491], [0.381, 12.838, 13.99], [9.891, 7.015, 0.019], [4.204, 3.09, 2.876], [6.061, 2.374, 9.53], [6.07, 13.648, 4.835], [10.6, 9.972, 6.911], [0.396, 12.384, 10.071], [12.577, 7.897, 3.462], [2.333, 6.99, 9.586], [8.93, 7.198, 4.094], [7.952, 4.77, 11.747], [13.501, 9.112, 9.275], [7.577, 4.683, 1.343], [1.848, 9.637, 1.846], [6.541, 9.628, 6.049], [2.668, 0.278, 11.294], [8.079, 6.021, 7.989], [2.095, 4.78, 1.278], [3.387, 4.538, 12.074], [10.215, 8.207, 10.557], [6.061, 8.493, 10.359], [6.967, 3.134, 5.776], [5.55, 1.587, 13.824], [11.096, 4.002, 6.161], [12.911, 13.318, 4.626], [1.848, 9.49, 12.294], [2.672, 11.191, 8.877], [11.859, 11.856, 11.941], [7.633, 13.945, 0.875], [9.68, 1.305, 3.273], [1.897, 0.858, 5.445], [3.47, 13.818, 2.084], [0.042, 1.31, 1.952], [10.304, 10.624, 1.396], [11.482, 0.272, 14.534], [12.064, 8.596, 13.894], [12.848, 6.972, 7.585], [5.848, 10.62, 1.436], [4.496, 8.293, 8.063], [8.774, 0.075, 11.75], [7.869, 10.539, 13.088], [1.852, 11.707, 5.185], [5.51, 7.39, 13.817], [11.344, 3.364, 10.549]]}}, "structure_relaxed_by_dft": {"cubic_cell_side_angstrom": 14.621, "positions_angstrom": {"Ge": [[6.746, 6.944, 5.452], [1.379, 7.194, 13.532], [11.364, 1.209, 5.853], [10.122, 4.123, 14.531], [2.331, 3.302, 4.755], [13.062, 9.226, 5.987], [9.937, 12.51, 14.191], [0.482, 6.716, 3.178], [14.586, 12.003, 6.629], [11.274, 0.084, 11.734], [8.8, 3.301, 7.633], [12.194, 4.608, 12.651], [13.996, 1.132, 4.616], [2.371, 10.919, 14.273], [6.028, 4.865, 13.678], [9.041, 9.803, 4.902], [3.289, 6.916, 0.783], [5.903, 5.272, 9.674], [0.072, 11.628, 3.317], [0.868, 13.429, 1.819], [6.337, 13.585, 13.263], [9.216, 1.433, 14.248], [1.036, 3.846, 11.464], [5.918, 11.229, 11.062], [4.343, 1.689, 7.395], [1.175, 8.877, 8.367], [13.477, 9.905, 1.672], [7.136, 7.5, 1.637], [4.552, 12.161, 0.101], [1.034, 5.661, 7.143], [4.459, 2.143, 11.68], [9.451, 10.82, 10.961], [9.712, 3.97, 3.855], [8.187, 8.955, 8.448], [8.123, 7.564, 12.235], [7.868, 0.804, 5.245], [12.916, 1.724, 10.528], [2.886, 1.53, 0.719], [4.302, 9.615, 3.552], [0.695, 14.018, 8.013], [2.313, 1.114, 8.87], [12.774, 11.756, 8.718]], "Te": [[0.503, 3.061, 9.016], [4.752, 6.862, 3.18], [5.204, 13.556, 7.573], [3.555, 4.548, 6.671], [14.518, 4.424, 4.65], [1.557, 8.087, 5.871], [12.772, 0.197, 8.25], [9.216, 0.353, 7.432], [7.829, 11.922, 9.217], [11.755, 3.978, 1.964], [9.462, 12.066, 3.671], [14.529, 6.227, 11.421], [14.031, 2.562, 13.101], [14.007, 6.286, 0.569], [0.347, 12.561, 14.05], [9.839, 7.131, 14.366], [3.993, 3.188, 2.649], [6.004, 2.378, 9.493], [6.103, 13.489, 4.989], [10.586, 10.279, 6.953], [0.521, 12.328, 10.183], [12.625, 8.078, 3.548], [2.431, 6.855, 9.49], [9.13, 7.202, 4.07], [7.852, 4.909, 11.624], [13.418, 9.008, 9.498], [7.646, 4.685, 1.245], [1.998, 9.267, 1.755], [6.531, 9.683, 5.785], [2.667, 0.32, 11.379], [7.911, 6.07, 7.91], [1.692, 4.673, 1.302], [3.446, 4.466, 12.352], [10.059, 8.282, 10.418], [5.982, 8.531, 10.257], [7.023, 3.265, 5.518], [5.554, 1.535, 13.986], [11.153, 3.915, 6.239], [13.0, 13.154, 4.724], [1.958, 9.41, 12.204], [2.681, 10.954, 8.835], [11.769, 12.03, 11.514], [7.905, 13.866, 0.861], [9.7, 1.19, 3.378], [1.986, 0.769, 5.344], [3.511, 13.758, 2.022], [14.565, 1.216, 1.982], [10.644, 10.685, 1.49], [11.694, 0.214, 14.33], [11.806, 8.972, 13.701], [12.662, 7.059, 7.641], [6.028, 10.646, 1.687], [4.391, 8.318, 7.895], [8.697, 0.551, 11.7], [7.881, 10.648, 13.046], [2.089, 11.652, 5.046], [5.487, 7.546, 13.848], [11.26, 3.738, 10.262]]}}, "run_times": ["melt and quench on a learned NEP in LAMMPS, and an anneal on PET-MAD-S 1.6, 6 runs (100 atoms): 656 to 902 s each on 4 vCPUs (Intel Xeon).", "r²SCAN+rVV10 relaxation in VASP, 6 runs (100 atoms): 395 to 958 s each on 16 vCPUs (AMD EPYC, Intel Xeon).", "r²SCAN response to a field in VASP (100 atoms): 2,610 s on 16 vCPUs (AMD EPYC).", "r²SCAN+rVV10 force constants in VASP (100 atoms): 658 s on 16 vCPUs (Intel Xeon).", "r²SCAN+rVV10 elastic constants in VASP, 6 runs (100 atoms): 773 to 1,177 s each on 16 vCPUs (AMD EPYC, Intel Xeon).", "HSE06 levels in VASP, 4 runs (100 atoms): 123 to 243 s each on 16 vCPUs (AMD EPYC, Intel Xeon).", "r²SCAN optical spectrum in VASP, 4 runs (100 atoms): 327 to 457 s each on 16 vCPUs (AMD EPYC, Intel Xeon).", "r²SCAN response to a field in VASP, with no result, 3 runs: 69 to 143 s each on 16 vCPUs (AMD EPYC, Intel Xeon)."]}